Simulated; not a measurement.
{"formula": "HfNbIr2", "space_group": "P4/mmm", "property": "Mössbauer parameters", "of": {"nucleus": "193Ir"}, "method": {"name": "r²SCAN", "program": "dft", "known_error": "These runs use's own PAW data, which differ from the ground state's."}, "notes": ["Spin–orbit coupling is left out, which can move the gradients at and beside Hf and Ir. In our tests it moved some heavy elements' by next to nothing, and Bi's in Bi₂Se₃ by over half."], "structure": {"cell": {"a": 2.972, "c": 7.492}, "sites": [["Hf", "1a", 0, 0, 0], ["Nb", "1b", 0, 0, 0.5], ["Ir", "2h", 0.5, 0.5, 0.2498]], "relaxed_in": "r²SCAN", "starting_structure": "a calculated one from the Alexandria database"}, "values": {"sites": {"Ir": {"isomer_shift_mm_per_s": 1.08, "quadrupole_splitting_mm_per_s": 0.29, "Vzz_1e21_V_per_m2": 1.88, "asymmetry": 0, "Vzz_axis": "along c"}}}, "ground_state": {"method": "r²SCAN", "program": "dft", "energy_above_hull_meV_per_atom": 94, "magnetic_order": "none"}, "notes_on_the_results": {"notes": ["The parameters are for atoms at rest. Velocities are for the γ ray of 73 keV. The splitting has the sign of eQVzz, for the ground level's tabulated quadrupole moment Q of +751 mb (Stone, IAEA, INDC(NDS)-0833, 2021).", "By Löwdin's projections in the DFT code, Ir's d orbitals hold 7.94 electrons, and dxy + dx²−y² − (dxz + dyz)/2 − dz² is −0.05, with z along the axis of Vzz. These counts move charge from anions to cations, so they compare only between sites with like neighbours, and to about 0.03 electron. A positive imbalance makes Vzz more positive, but uneven p orbitals, which aren't counted, often outweigh it.", "The isomer shift is against Ir metal, from the density at the nucleus by a straight line that is fitted to the measured shifts of 7 sites. So few sites make the known error itself unsure, and five of them are complex ions, which we calculated in salts of our own choice."]}, "run_times": {"this_property": ["r²SCAN single point with electric field gradients (4 atoms, 15,680 k-points): 3.0 min on 4 vCPUs (Intel Xeon).", "r²SCAN single point with electric field gradients on a coarser k-mesh as a check (4 atoms, 6,174 k-points): 61 s on 4 vCPUs (Intel Xeon).", "r²SCAN single point (4 atoms, 3,072 k-points): 28 s on 4 vCPUs (Intel Xeon).", "Together these used 18 vCPU-minutes."]}}